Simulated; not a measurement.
{"formula": "Y3Fe2Co7", "space_group": "R-3m", "property": "Bader charges", "method": {"name": "r²SCAN, with Bader's analysis of the density", "program": "our DFT code", "known_error": "In our tests on over 100 crystals, our DFT code's and VASP's mean charges of an element differed by 0.01 e in the median, and by about 0.3 e at most, in perchlorates, where our DFT code's match a calculation with all the electrons."}, "notes": ["Sites are numbered by element in the order of the structure's list, and are given only where an element's atoms differ by 0.05 e or more.", "A Bader charge is not an oxidation state: in a salt it's usually smaller, and in an alloy it also counts how the atoms share the space.", "Our own script averages the atoms' charges, and gives any maximum of the density on a bond between two like atoms of a non-metal or metalloid to those atoms.", "Electrons between the atoms, as in an electride, count as an atom's unless the density has a maximum there.", "The remaining notes are on the crystal's structure and ground state.", "r²SCAN puts the magnetic metals Cr, Fe and Co too low in energy beside many of their compounds, so one that has been made can seem unstable, most of all where that element is among its competing phases.", "r²SCAN can give a metal moments that are too large, or that the real one lacks, and can choose the wrong order."], "structure": {"cell": {"a": 5.115, "c": 23.572}, "sites": [["Y", "3a", 0, 0, 0], ["Y", "6c", 0, 0, 0.1421], ["Fe", "6c", 0, 0, 0.3323], ["Co", "3b", 0, 0, 0.5], ["Co", "18h", 0.1684, 0.8316, 0.2513]], "relaxed_in": "r²SCAN", "starting_structure": "a calculated one from the Open Quantum Materials Database"}, "values": {"mean_charges_e": {"Y": 1.54, "Fe": -0.09, "Co": -0.63}, "charges_of_unlike_sites_e": {"Y1": 1.64, "Y2": 1.49, "Co1": -0.69, "Co2": -0.62}, "mean_basin_volumes_Å3": {"Y": 14.6, "Fe": 13.5, "Co": 15.4}}, "ground_state": {"method": "r²SCAN", "program": "our DFT code", "energy_above_hull_meV_per_atom": 41, "magnetic_order": "ferromagnetic"}, "run_times": {"this_property": ["Our DFT code, r²SCAN single point with Bader charges (12 atoms, 500 k-points, spin-polarised): 38 s on 16 vCPUs (AMD EPYC)."]}}